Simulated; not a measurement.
{"subject": "Segregation of C as an interstitial to the coincidence interface of IrAl(110) with Ta-terminated WC-type TaN(0001)", "series": ["Guests as interstitials at the coincidence interface of IrAl(110) with Ta-terminated WC-type TaN(0001), in which the guest changes", "C as an interstitial at the interfaces of IrAl (CsCl type), in which the other material or the faces that meet changes"], "method": "Plane-wave PAW r²SCAN, at a cutoff of 570 eV, with no spin–orbit coupling, zero-point energy or entropy. The periodic cell has 220 sites and one guest for every 1.14 nm² of the interface, 9.9 Å from its images. Its size is fixed, and its second interface, whose atoms are held, is 13.0 Å away across the IrAl. The learned potential PET-MAD proposed forms at the interface from 66 starts. r²SCAN relaxed 7 of those forms, mostly the likeliest to be lowest. The perfect crystal, in a cell of 128 sites, was searched likewise. The potential also started the guest on the host's sites, with that atom pushed into a hole or onto the face, and in further holes. Forms that DFT found lower from those are included. Throughout, the perfect crystal included, the guest is an added atom. It may prefer another sort of site, which isn't compared here. A guest beside a vacancy wasn't tried, and a large one may lie lower there. Nor was it tried on the sites of the TaN or inside that, where it may lie lower. Relaxations ran to 0.015 eV/Å, looser than the program's default, on 4 k-points with a Gaussian smearing of 0.25 eV. Each energy is a single point on 21 k-points, at a smearing of 0.15 eV, with a search for lower electronic states, extrapolated to no smearing. In those the program solves a few k-points and interpolates to the rest, which isn't its default, and the search's trials take a coarser mesh. The other cells' meshes are about as dense. The other methods are such single points on r²SCAN's lowest structures, scaled to their own volume of IrAl: PBEsol (480 eV, lengths × 0.9984) and RPBE (480 eV, lengths × 1.0128). Neighbours are an element's atoms up to 1.25 times as far as its nearest. A Bader charge is left out where the program warned that the basins are ill-defined. A segregation energy is a form's energy less that of the guest's lowest form in the perfect crystal, so a negative one means that the interface binds it. The perfect crystal's two low forms were also relaxed in r²SCAN in a cell of 432 sites, where that method puts the other one lower. That changes its lowest energy by -0.18 eV in r²SCAN, and the segregation energies count from there. PBEsol and RPBE take r²SCAN's change. Whether the guest would dissolve or precipitate isn't tested.", "known_errors": "In our tests on 6 cases at interfaces, twice the area moved the lowest segregation energy by 0.04 eV on average (8% of the mean size, and at most 0.11 eV), and the change in the work of separation by 0.07 eV on average (8% of the mean size, and at most 0.18 eV). Harder searches on other potentials found a form over 0.05 eV lower, in the bulk or at the interface, in none of 20 random cases, and on the faces in 4 of 20. None of those tests had a compound wire or SiO2. An added guest in a conducting compound has many forms. Perfect IrAl is barely stable against vacancies, and in r²SCAN slightly unstable. ", "lab_check": "Too few measurements could be compared to pass or fail our segregation energies at interfaces. Against the only one, a loosely measured enthalpy at Al's interface with Al₂O₃, r²SCAN bound the guest too weakly, by 57% of the measured size.", "clean_interface": {"method": "r²SCAN", "surface_cells_of_wire_and_partner": [9, 16], "angle_between_their_shortest_lattice_vectors_deg": 5.9, "wire_strain_percent": 0, "partner_principal_strains_percent": [-0.4, -4.2], "wire_thickness_A": 13.0, "partner_thickness_A": 11.1, "wire_atoms_in_a_full_layer": 18, "wire_atoms_added_at_the_interface": 0, "wires_outer_layers": [{"atoms": 18, "spacing_from_the_partners_first_layer_A": 2.38}], "pairs_across_the_interface": {"Al-N": {"shortest_A": 3.87}, "Al-Ta": {"shortest_A": 2.74, "within_3.49_A": {"pairs_per_nm2": 24.5, "mean_A": 2.96}}, "Ir-N": {"shortest_A": 3.82}, "Ir-Ta": {"shortest_A": 2.73, "within_3.73_A": {"pairs_per_nm2": 27.2, "mean_A": 3.01}}}, "work_of_separation_J_m2": 4.76, "work_of_parting_one_layer_within_the_wire_J_m2": 3.9, "found_by": "learned potentials' searches over translations and the number of the wire's formula units, with the lowest forms relaxed in r²SCAN. The orientation and termination were chosen, and the interface was kept sharp."}, "in_the_perfect_crystal": [{"form": "interstitial", "r²SCAN": {"nearest_site_of_the_clean_cell_A": 1.5, "guest_to_neighbours_A": {"Al": [1.84, 1.84], "Ir": [2.18, 2.18, 2.18, 2.18]}, "guest_Voronoi_volume_A3": 8.8, "largest_move_of_the_host_A": 0.34, "guest_Bader_charge_e": -1.79}}, {"form": "interstitial", "r²SCAN": {"nearest_site_of_the_clean_cell_A": 1.5, "guest_to_neighbours_A": {"Ir": [1.88, 1.88], "Al": [2.1, 2.1, 2.1, 2.11]}, "guest_Voronoi_volume_A3": 8.3, "largest_move_of_the_host_A": 0.38, "guest_Bader_charge_e": -1.98, "above_the_lowest_eV": 0.12}}], "at_the_interface": [{"form": "interstitial, 0.2 Å from the plane", "such_places_per_nm2": 0.88, "r²SCAN": {"nearest_site_of_the_clean_cell_A": 1.74, "guest_to_neighbours_A": {"Al": [1.95], "Ir": [2.05, 2.23], "Ta": [2.09, 2.13, 2.31]}, "guest_Voronoi_volume_A3": 9.5, "largest_move_of_the_host_A": 0.26, "segregation_energy_eV": -4.2}}, {"form": "interstitial, 0.2 Å from the plane", "such_places_per_nm2": 0.88, "r²SCAN": {"nearest_site_of_the_clean_cell_A": 1.69, "guest_to_neighbours_A": {"Al": [1.99], "Ir": [2.02, 2.24], "Ta": [2.06, 2.18, 2.35]}, "guest_Voronoi_volume_A3": 9.6, "largest_move_of_the_host_A": 0.38, "segregation_energy_eV": -4.17}}, {"form": "interstitial, on the plane", "such_places_per_nm2": 0.88, "r²SCAN": {"nearest_site_of_the_clean_cell_A": 1.81, "guest_to_neighbours_A": {"Al": [1.98, 2.22], "Ir": [2.01], "Ta": [2.06, 2.07, 2.21]}, "guest_Voronoi_volume_A3": 9.2, "largest_move_of_the_host_A": 0.2, "guest_Bader_charge_e": -2.01, "segregation_energy_eV": -3.88}}, {"form": "interstitial, on the plane", "such_places_per_nm2": 0.88, "r²SCAN": {"nearest_site_of_the_clean_cell_A": 1.71, "guest_to_neighbours_A": {"Al": [1.94, 2.27], "Ta": [2.04, 2.1, 2.19], "Ir": [2.04]}, "guest_Voronoi_volume_A3": 9.2, "largest_move_of_the_host_A": 0.23, "guest_Bader_charge_e": -2.0, "segregation_energy_eV": -3.87}}, {"form": "interstitial, on the plane", "such_places_per_nm2": 0.88, "r²SCAN": {"nearest_site_of_the_clean_cell_A": 1.65, "guest_to_neighbours_A": {"Ir": [1.98], "Ta": [2.01, 2.12, 2.22], "Al": [2.04, 2.19]}, "guest_Voronoi_volume_A3": 9.2, "largest_move_of_the_host_A": 0.34, "guest_Bader_charge_e": -2.0, "segregation_energy_eV": -3.62}}, {"form": "interstitial, on the plane", "such_places_per_nm2": 0.88, "r²SCAN": {"nearest_site_of_the_clean_cell_A": 1.53, "guest_to_neighbours_A": {"Al": [1.9, 2.33], "Ta": [2.01, 2.15, 2.18], "Ir": [2.08]}, "guest_Voronoi_volume_A3": 9.3, "largest_move_of_the_host_A": 0.39, "guest_Bader_charge_e": -1.98, "segregation_energy_eV": -3.55}}], "lowest_form": {"segregation_energy_eV": {"r²SCAN": -4.2, "PBEsol": -4.04, "RPBE": -3.77}, "agreement": "The methods agree on the sign. In r²SCAN, PBEsol and RPBE the interface binds the guest. They span 0.43 eV, or 10% of the largest."}, "cohesion": {"method": "The cell is parted between its two materials by 13 Å of vacuum, with a dipole correction, and relaxed. The change in the work of separation is the guest's energy on the faces less that in its lowest form at the interface (Rice and Wang's measure), so a positive one strengthens it and a negative one embrittles it. This is ideal brittle parting, with no plasticity, and it matters only as far as the guest gathers there. r²SCAN relaxed 7 of the potential's forms on the faces. The two materials stay joined at the cell's second interface.", "lab_check": "This sort missed its lab check, of the sign of a guest's effect on adhesion. With the guest in the lowest form that counted on either face, r²SCAN (in some cases r²SCAN+rVV10) had the right sign in 12 of 13 cases where it lowers a measured adhesion, and in 6 of 11 where it raises one (3 of 11 before we found values on oxides' faces unsound, and stopped counting them). With the guest kept on the wire's face those were 9 of 13 and 9 of 11. Most of the measurements are loose, and a bare face can be far more reactive than a real one.", "doubts": ["Some of these results are doubtful; see the notes after them."], "with_the_guest_on_the_face_of_the_wire": {"form": "added, 0.3 Å beyond the outermost plane of the face of IrAl", "r²SCAN": {"guest_to_neighbours_A": {"Ir": [1.85, 1.85], "Al": [2.24, 2.24, 2.46]}, "largest_move_of_the_host_A": 0.31, "guest_Bader_charge_e": -1.22, "change_in_work_function_eV": -0.05, "segregation_energy_eV": -3.58}, "change_in_work_of_separation_eV_per_guest": {"r²SCAN": 0.62, "PBEsol": 0.69, "RPBE": 0.56}, "at_this_coverage": {"r²SCAN": {"J_m2": 0.09, "percent_of_the_clean_work": 1.8}}, "agreement": "The methods agree on the sign. In r²SCAN, PBEsol and RPBE it raises the work of this parting, which isn't the easiest. They span 0.13 eV, or 19% of the largest."}, "with_the_guest_on_the_face_of_the_other_material": {"form": "added, 1.3 Å beyond the outermost plane of the face of TaN", "r²SCAN": {"guest_to_neighbours_A": {"Ta": [2.06, 2.06, 2.06], "N": [2.74]}, "largest_move_of_the_host_A": 0.06, "guest_Bader_charge_e": -1.45, "change_in_work_function_eV": 0.05, "segregation_energy_eV": -5.19}, "change_in_work_of_separation_eV_per_guest": {"r²SCAN": -0.99, "PBEsol": -0.61, "RPBE": -0.91}, "at_this_coverage": {"r²SCAN": {"J_m2": -0.14, "percent_of_the_clean_work": -2.9}}, "agreement": "The methods agree on the sign. In r²SCAN, PBEsol and RPBE it lowers the work of separation of the interface. They span 0.38 eV, or 38% of the largest."}, "notes_on_the_results": {"doubts": ["In r²SCAN, on the faces, the cell without the guest is magnetic, which may be an artefact.", "The clean IrAl parts more easily within itself, so this isn't where the joint would break, and its own atoms may also gain by staying on the other face."]}}, "structure": {"about": "The lowest form at the interface, relaxed in r²SCAN, in Å, from the guest outwards. The interface is normal to z.", "cell": [[8.981, 4.234, 0.0], [-8.981, 8.467, 0.0], [-0.547, 1.34, 24.128]], "atoms": "C 0.00 0.00 0.00; Al -0.12 -1.53 -1.20; Ir 1.62 0.67 -1.06; Ta -1.28 -0.90 1.38; Ta 0.45 1.52 1.42; Ir -1.89 0.69 -0.95; Ta 1.52 -1.14 1.32; N 0.25 -0.15 2.84; Al -0.19 2.79 -1.01; Al -0.16 0.69 -3.06; Ta -2.30 1.83 1.42; Al 2.93 -1.43 -1.07; Al -3.12 -1.48 -1.09; Ta 3.20 1.21 1.33; Ir 1.36 -1.43 -3.24; Ta -0.13 -3.57 1.33; N -2.53 0.13 2.85; Ir -1.64 -1.44 -3.22; Ir 1.35 -3.51 -1.03; N -0.83 2.54 2.88; Ir -1.60 -3.54 -1.06; N -1.43 -2.55 2.80; N 1.97 2.26 2.84; Al 2.90 2.79 -1.04; N 3.05 -0.42 2.82; N 1.39 -2.80 2.80; Ta -4.04 -0.57 1.36; Al 2.89 0.68 -3.20; Ir 1.34 2.80 -3.16; Al -3.26 2.84 -0.99; Ta -0.59 4.20 1.36; Al -3.20 0.68 -3.10; Ir -1.68 2.79 -3.12; Ta -1.23 -0.86 4.28; Ta 0.47 1.53 4.29; Ir 4.46 0.67 -1.10; Ta -2.99 -3.31 1.30; Ta 1.58 -1.12 4.26; Ta 2.19 3.94 1.36; Ta 4.37 -1.39 1.35; Al -0.15 -3.55 -3.20; Ta 2.74 -3.78 1.33; Ir -4.80 0.71 -0.96; Ir 1.22 4.95 -0.97; Ta -2.33 1.80 4.30; Ir -1.74 4.97 -1.00; N -3.62 2.79 2.87; Ir 1.34 0.69 -5.29; Al -0.15 -1.42 -5.31; Ta 3.27 1.26 4.26; Ta -0.10 -3.50 4.26; Al 2.83 -3.54 -3.16; N -4.23 -2.26 2.79; Ir -1.66 0.69 -5.26; Ir 4.35 -1.43 -3.25; Ir 4.29 -3.49 -1.02; Ta -5.06 2.10 1.41; N 0.28 -0.15 5.72; Al -0.21 -5.64 -1.02; N 0.86 4.92 2.84; Ta -3.41 4.45 1.36; Al -0.19 4.91 -3.11; Ir -4.64 -1.43 -3.21; Ta -4.02 -0.59 4.27; N -0.27 -5.16 2.84; N 4.22 -3.05 2.81; Al -0.16 2.80 -5.24; Ta -0.65 4.19 4.29; N -5.32 0.42 2.84; Ta -2.91 -3.24 4.25; Al 5.83 -1.41 -1.04; Ta 2.16 3.92 4.28; N -1.94 5.17 2.83; Al 2.85 -1.42 -5.33; N -2.53 0.12 5.73; Ta 4.39 -1.38 4.26; Ta 2.71 -3.76 4.27; Ir -4.69 2.81 -3.16; N -0.84 2.51 5.74; Al -3.15 -1.42 -5.30; N -1.41 -2.53 5.72; N 1.97 2.24 5.72; N 3.08 -0.41 5.72; N 1.40 -2.79 5.73; Ir 1.34 -3.54 -5.32; N 5.88 -0.67 2.82; Al 2.83 2.81 -5.27; Ir -1.65 -3.54 -5.33; Ir 1.32 -5.65 -3.18; Al 5.86 0.68 -3.20; Al -3.16 2.80 -5.25; Ir 4.34 0.69 -5.33; Al -6.24 2.83 -1.01; Al -6.19 0.68 -3.09; Ta -5.14 2.07 4.30; Ir -4.66 0.69 -5.26; Ta -3.46 4.45 4.28; Ta -1.21 -0.85 7.18; N -3.65 2.77 5.75; Ta 0.48 1.53 7.18; Ir -1.66 4.91 -5.27; Al -0.16 0.70 -7.39; Ta 1.59 -1.12 7.18; Al 5.81 -3.55 -3.14; Ta 7.23 -1.63 1.36; N 0.84 4.89 5.74; N -6.43 3.05 2.86; Ir 1.33 -1.41 -7.43; N 4.77 1.97 5.71; Ir 4.33 -3.55 -5.30; Ir -1.66 -1.42 -7.41; N -0.29 -5.17 5.73; N 4.20 -3.05 5.73; Al -0.16 -5.66 -5.29; Ta -2.34 1.79 7.20; N -5.33 0.39 5.74; N -1.97 5.15 5.74; Al 2.83 0.70 -7.42; Ta 3.28 1.26 7.16; Ta -0.10 -3.51 7.18; Ir 1.34 2.81 -7.37; Al 5.83 -1.43 -5.32; Al -3.15 0.70 -7.37; Ir -1.65 2.81 -7.36; Ir 7.32 -1.42 -3.22; Al -0.16 -3.54 -7.43; N 5.88 -0.68 5.72; Ta -4.02 -0.59 7.18; Ta -7.88 2.36 1.39; Ta -0.66 4.17 7.20; Ta -2.90 -3.24 7.17; Ta 2.16 3.91 7.19; Ta 4.39 -1.39 7.18; Ta 7.20 -1.64 4.27; Ta 2.70 -3.77 7.19; Al -6.16 2.81 -5.27; N 0.30 -0.12 8.61; Al 2.84 -3.53 -7.42; Ir 4.33 -1.42 -7.44; Al -3.16 -3.54 -7.44; Ir -4.65 -1.42 -7.39; Al -0.15 4.93 -7.37; N -2.51 0.13 8.63; N -0.83 2.51 8.62; N -1.40 -2.52 8.60; Ta -5.15 2.05 7.20; N 1.99 2.25 8.60; Ta -3.47 4.43 7.20; Ir -4.64 2.82 -7.37; N 3.09 -0.39 8.61; N -6.46 3.03 5.75; N 1.39 -2.79 8.63; Ir -7.65 0.69 -5.26; Ta -7.94 2.33 4.29; Ir 1.34 -5.65 -7.39; Al -6.14 0.70 -7.37; Ir 1.33 0.72 -9.51; Ir -1.65 0.72 -9.48; Al -0.18 -1.41 -9.58; N -3.66 2.76 8.63; Al -0.14 2.83 -9.50; N 0.83 4.86 8.66; N 4.80 1.99 8.60; Al 5.83 -3.54 -7.40; N -0.32 -5.20 8.63; N 4.17 -3.07 8.66; Al 2.81 -1.42 -9.60; Al -3.16 -1.40 -9.55; N -5.32 0.38 8.65; Ta -1.16 -0.84 10.09; Ta 0.54 1.55 10.07; Ir 1.33 -3.53 -9.51; N -2.00 5.12 8.66; Ta 1.61 -1.11 10.08; Ir -1.67 -3.53 -9.53; Ta 7.19 -1.66 7.19; Al 2.84 2.83 -9.52; Al -3.13 2.83 -9.49; N 5.88 -0.68 8.62; Ir 4.31 0.71 -9.53; Ta -2.30 1.81 10.09; Ir 7.33 -1.42 -7.42; Ir -4.63 0.72 -9.45; Ta 3.36 1.28 10.05; Ta -0.12 -3.55 10.10; Ir -1.63 4.93 -9.47; Ta -3.96 -0.60 10.11; Ta -2.85 -3.24 10.07; Ta -0.68 4.11 10.13; Ta -7.96 2.31 7.20; Ir 4.34 -3.53 -9.50; Ta 2.18 3.87 10.12; Ta 4.36 -1.39 10.09; Al -0.15 -5.64 -9.55; Ta 2.62 -3.85 10.13; N -6.49 3.01 8.64; Al 5.82 -1.41 -9.59; Ta -5.17 2.05 10.11; Ta -3.54 4.35 10.15; Al -6.12 2.83 -9.50; Al -0.20 0.75 -11.66; Ir 1.24 -1.37 -11.71; Ir -1.73 -1.35 -11.69; Al 2.77 0.75 -11.67; Ir 1.35 2.89 -11.64; Ir -1.60 2.87 -11.63; Al -3.15 0.75 -11.64; Ir -7.62 0.70 -9.44; Al -0.18 -3.53 -11.66; Ta 7.13 -1.70 10.09; Al 2.86 -3.55 -11.64; Ir 4.26 -1.42 -11.72; Al -3.22 -3.51 -11.67; Ir -4.68 -1.33 -11.66; Al -0.07 4.97 -11.62; Ir -4.56 2.84 -11.60; Ir 1.41 -5.65 -11.59; Ta -8.01 2.28 10.11; Al -6.09 0.76 -11.63; Al 5.91 -3.53 -11.60; Ir 7.35 -1.44 -11.65"}, "run_times": ["relaxations with the learned potential PET-MAD, which propose the guest's sites, 4 runs (128 to 220 atoms): 88 to 614 s each on 16 vCPUs (AMD EPYC).", "r²SCAN relaxation, 4 runs (128 to 129 atoms): 139 to 311 s each on 8 vCPUs (AMD EPYC).", "r²SCAN single point, with a search for lower electronic states, in the DFT code, 10 runs (128 to 221 atoms): 34 to 899 s each on one H200.", "r²SCAN single point, with a search for lower electronic states, in the DFT code, 3 runs (128 to 129 atoms): 322 to 356 s each on 16 vCPUs (AMD EPYC).", "PBEsol stresses of the perfect crystal, for its lattice, in the DFT code (2 atoms): 8 s on 16 vCPUs (AMD EPYC).", "PBEsol single point, with a search for lower electronic states, in the DFT code, 2 runs (128 to 129 atoms): 131 to 142 s each on 16 vCPUs (AMD EPYC).", "RPBE stresses of the perfect crystal, for its lattice, in the DFT code (2 atoms): 8 s on 16 vCPUs (AMD EPYC).", "RPBE single point, with a search for lower electronic states, in the DFT code, 2 runs (128 to 129 atoms): 121 to 145 s each on 16 vCPUs (AMD EPYC, Intel Xeon).", "r²SCAN relaxation, 12 runs (220 to 221 atoms): 23 to 76 s each on one H200.", "r²SCAN relaxation, 8 runs (220 to 221 atoms): 573 to 1,364 s each on 16 vCPUs (AMD EPYC, Intel Xeon).", "r²SCAN single point, with a search for lower electronic states, in the DFT code (220 atoms): 1,474 s on 32 vCPUs (AMD EPYC).", "PBEsol single point, with a search for lower electronic states, in the DFT code, 5 runs (220 to 221 atoms): 41 to 72 s each on one H200.", "RPBE single point, with a search for lower electronic states, in the DFT code, 5 runs (220 to 221 atoms): 39 to 79 s each on one H200.", "r²SCAN relaxation, 3 runs (221 to 433 atoms): 28 to 35 s each on one H100.", "r²SCAN single point, with a search for lower electronic states, in the DFT code, 5 runs (129 to 433 atoms): 40 to 717 s each on one H100.", "PBEsol single point, with a search for lower electronic states, in the DFT code (221 atoms): 83 s on one H100.", "RPBE single point, with a search for lower electronic states, in the DFT code (221 atoms): 85 s on one H100."]}